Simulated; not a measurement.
{"formula": "DyAsS", "space_group": "Pnma", "property": "Bader charges", "method": {"name": "r²SCAN, with Bader's analysis of the density", "program": "our DFT code", "known_error": "In our tests on ten compounds of lanthanides with 4f in the core, our DFT code's charge on the lanthanide was 0.03 to 0.08 e higher than VASP's, and no other element's differed by more."}, "notes": ["A Bader charge is not an oxidation state: in a salt it's usually smaller, and in an alloy it also counts how the atoms share the space.", "Our own script averages the atoms' charges, and gives any maximum of the density on a bond between two like atoms of a non-metal or metalloid to those atoms.", "Electrons between the atoms, as in an electride, count as an atom's unless the density has a maximum there.", "The remaining notes are on the crystal's structure and ground state.", "Dy is calculated as trivalent, with its 4f electrons held in the core, so their moment and levels are left out. Its PAW file is pslibrary's, regenerated with an added f projector that was set by agreement with VASP."], "caution": "The crystal's structure or ground state is in some doubt; see the notes after the results.", "structure": {"cell": {"a": 16.946, "b": 3.811, "c": 3.84}, "sites": [["Dy", "4c", 0.1456, 0.25, 0.2347], ["As", "4c", 0.0014, 0.25, 0.7165], ["S", "4c", 0.3129, 0.25, 0.2371]], "relaxed_in": "r²SCAN", "starting_structure": "a calculated one from the Open Quantum Materials Database"}, "values": {"mean_charges_e": {"Dy": 1.87, "As": -0.54, "S": -1.32}, "mean_basin_volumes_Å3": {"Dy": 15.3, "As": 22.2, "S": 24.5}}, "ground_state": {"method": "r²SCAN", "program": "our DFT code", "energy_above_hull_meV_per_atom": 0, "magnetic_order_without_4f_moments": "none"}, "notes_on_the_results": {"notes": ["The remaining notes are on the crystal's structure and ground state.", "Only estimates put some other structures of this formula higher, so one may still be lower. They rest on stored DFT results in VASP's r²SCAN, shifted by a fit to the scale of our DFT code's r²SCAN. Only the shift depends on structures that a learned potential relaxed.", "The ground state's bands, in r²SCAN, touch or overlap only slightly, and that functional can close a real gap."]}, "run_times": {"this_property": ["Our DFT code, r²SCAN single point with Bader charges (12 atoms, 160 k-points): 25 s on 4 vCPUs (AMD EPYC)."]}}